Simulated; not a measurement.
{"formula": "HfWMn2", "space_group": "Fm-3m", "property": "orbital make-up of the electronic states", "method": {"name": "r²SCAN, with Löwdin's projections of the states", "program": "our DFT code", "known_error": "In our tests on 61 crystals, our DFT code and VASP agreed within 0.05 eV on a centre and 1 point on a share nine times in ten, but another choice of orbitals often changes a share by 10 to 60% of itself, and typically moves a centre by 0.1 eV, or by 0.3 for an early metal's d and 0.7 for a metal's p."}, "notes": ["Our DFT code projects the states on free atoms' orbitals, made orthogonal by Löwdin's method, and our own script averages over energy, so counts and shares are approximate.", "A shell's centre is the mean energy of the middle 80% of its filled states, over all its element's atoms, and its marks are the means around their 10% and 90% points. Its count includes its share of the bonds, so a formally empty shell has one too.", "Energies are from the Fermi level, and states are counted down to −12 eV, or −17 for Hf 5d and W 5d. A shell may have gaps between its marks, so its centre is a mean and needn't be a level. Weight in a distant band can pull a mark far out, and the centre too.", "Densities of states are of both spins, and are converged to about 5%, except beside narrow peaks and in dips. Those at the Fermi level are averaged over about 0.1 eV, so beside a steep edge they take in its tail.", "The rest of the states lies in shells that aren't named, such as most elements' outer s, or in no orbital, as between the atoms. Most metals' empty p shells aren't projected on, so their neighbours' counts and shares take in part of that weight.", "These states are calculated without spin–orbit coupling, which would split Hf 5d and W 5d."], "structure": {"cell": {"a": 6.097}, "sites": [["Hf", "4a", 0, 0, 0], ["W", "4b", 0.5, 0.5, 0.5], ["Mn", "8c", 0.25, 0.25, 0.25]], "relaxed_in": "r²SCAN", "starting_structure": "a calculated one from the Alexandria database"}, "values": {"filled_shells": {"Hf 5d": {"electrons_per_atom": 3.2, "centre_eV": -2.93, "lower_mark_eV": -5.0, "upper_mark_eV": -1.2}, "W 5d": {"electrons_per_atom": 4.9, "centre_eV": -3.09, "lower_mark_eV": -4.6, "upper_mark_eV": -1.6}, "Mn 3d": {"electrons_per_atom": 6.0, "centre_eV": -2.0, "lower_mark_eV": -3.9, "upper_mark_eV": -0.9}}, "states_at_the_fermi_level_per_eV_per_atom": 0.27, "mean_states_per_eV_per_atom_in_ranges_from_the_fermi_level": {"−1.5 to 0 eV": 0.97, "−0.3 to 0 eV": 0.12, "0 to 0.3 eV": 0.36, "0 to 1.5 eV": 1.31}, "shares_at_the_fermi_level_percent": {"Mn 3d": 51, "Hf 5d": 14, "W 5d": 13, "the rest": 22}, "states_at_the_fermi_level_per_eV_per_atom_of_its_element": {"Hf 5d": 0.15, "W 5d": 0.15, "Mn 3d": 0.28}}, "ground_state": {"method": "r²SCAN", "program": "our DFT code", "energy_above_hull_meV_per_atom": 201, "magnetic_order": "none"}, "notes_on_the_results": {"notes": ["Within 1.5 eV of the Fermi level the density of states, per eV and atom and averaged over about 0.1 eV, is highest (2.99) at +1.00 eV. Within 1.5 eV of the Fermi level it is lowest (0.087) at −0.20 eV."]}, "run_times": {"this_property": ["Our DFT code, r²SCAN single point with density of states (4 atoms, 10×10×10 k-mesh, 19×19×19 k-mesh for the density of states): 21 s on 4 vCPUs (Intel Xeon)."]}}